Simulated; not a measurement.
{"formula": "Mg2P2Se6", "space_group": "C2/m", "property": "orbital make-up of the electronic states", "method": {"name": "r²SCAN+rVV10, with Löwdin's projections of the states", "program": "our DFT code", "known_error": "In our tests on 61 crystals, our DFT code and VASP agreed within 0.05 eV on a centre and 1 point on a share nine times in ten, but another choice of orbitals often changes a share by 10 to 60% of itself, and typically moves a centre by 0.1 eV, or by 0.3 for an early metal's d and 0.7 for a metal's p."}, "notes": ["Our DFT code projects the states on free atoms' orbitals, made orthogonal by Löwdin's method, and our own script averages over energy, so counts and shares are approximate.", "A shell's centre is the mean energy of the middle 80% of its filled states, over all its element's atoms, and its marks are the means around their 10% and 90% points. Its count includes its share of the bonds, so a formally empty shell has one too.", "Energies are from the valence-band top, and states are counted down to −17 eV. A shell may have gaps between its marks, so its centre is a mean and needn't be a level. Weight in a distant band can pull a mark far out, and the centre too.", "The shares of the highest filled and the lowest empty state are means over any states that are degenerate with them. Those within 0.3 eV can differ, since a flatter band nearby can outweigh that state.", "The rest of the states lies in shells that aren't named, such as most elements' outer s, or in no orbital, as between the atoms. Most metals' empty p shells aren't projected on, so their neighbours' counts and shares take in part of that weight.", "These states are calculated without spin–orbit coupling, which would split Se 4p.", "The remaining notes are on the crystal's structure and ground state.", "The gap in r²SCAN+rVV10 is typically 20 to 30% too narrow, by our tests."], "values": {"filled_shells": {"P 3p": {"electrons_per_atom": 3.0, "centre_eV": null, "lower_mark_eV": null, "upper_mark_eV": -2.6}, "Se 4p": {"electrons_per_atom": 4.7, "centre_eV": -2.2, "lower_mark_eV": -5.5, "upper_mark_eV": -0.5}}, "shares_within_0.3_eV_of_the_valence_band_top_percent": {"Se 4p": 98, "the rest": 2}, "shares_within_0.3_eV_of_the_conduction_band_bottom_percent": {"Se 4p": 51, "P 3p": 14, "the rest": 35}, "shares_of_the_highest_filled_state_percent": {"Se 4p": 99, "the rest": 1}, "shares_of_the_lowest_empty_state_percent": {"Se 4p": 46, "P 3p": 17, "the rest": 36}}, "structure": {"cell": {"a": 6.389, "b": 11.071, "c": 7.127, "beta": 106.97}, "sites": [["Mg", "4g", 0, 0.1671, 0], ["P", "4i", 0.447, 0, 0.8371], ["Se", "4i", 0.2512, 0, 0.2505], ["Se", "8j", 0.2468, 0.335, 0.2519]], "relaxed_in": "r²SCAN+rVV10", "starting_structure": "a calculated one from the Alexandria database"}, "ground_state": {"method": "r²SCAN+rVV10", "program": "our DFT code", "energy_above_hull_meV_per_atom": 0, "magnetic_order": "none"}, "notes_on_the_results": {"notes": ["Part of P 3p lies far down, among the s bands, which pull its lower mark down to −12.9 eV, and can pull its centre too, which comes out at −6.43 eV, so neither is given as a value."]}, "run_times": {"this_property": ["Our DFT code, r²SCAN+rVV10 single point with density of states (10 atoms, 100 k-points, 968-point k-mesh for the density of states): 25 s on 16 vCPUs (AMD EPYC)."]}}